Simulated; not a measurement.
{"formula": "GaVF4", "space_group": "C2/c", "property": "infrared spectrum", "method": {"name": "r²SCAN+U (U = 1 eV on V), from the harmonic vibrations at Γ and the Born charges, with those charges from Berry phases, and with the electronic permittivity in HSE06", "program": "dft", "known_error": "In our tests of r²SCAN on 200 measured infrared and Raman lines of 41 crystals, half of the frequencies were within 1.6% and nine in ten within 7%, soft ones worst, but no intensity was compared with a measurement; none of those tests was on a magnet."}, "notes": ["In our tests HSE06's electronic permittivity was 5% below the measured one in MnO, and 7 to 25% below PBEsol+U's in four oxides.", "By symmetry, the optical modes are 7Ag + 8Bg, seen in Raman spectra alone; and 9Au + 9Bu, seen in infrared spectra alone.", "Only a few kinds of bond are examined in naming a mode's motion, so it may also stretch others.", "The lines are at their harmonic, transverse frequencies. Stability away from Γ wasn't calculated. Intensities are areas, averaged over directions and for a mole of the formula as it's written. A relative one has the largest as 100, and is null where symmetry forbids the line. Brackets give the direction of the field that is absorbed. Only the main shares of the kinetic energy are given.", "The remaining notes are on the crystal's structure and ground state.", "In our tests on five chlorides and bromides, the gap in r²SCAN with a U was up to 1.5 eV too narrow. We have tested no fluoride, whose gap may be several eV too narrow.", "r²SCAN+U can choose the wrong magnetic order, or give one to a crystal that really has none."], "caution": "The crystal's structure or ground state is in some doubt; see the notes after the results.", "values": {"infrared_active_lines": 18, "strongest_line_cm-1": 456, "its_intensity_km_per_mol": 767, "total_intensity_km_per_mol": 2646, "highest_polar_longitudinal_frequency_cm-1": 625, "lines": [{"frequency_cm-1": 36, "symmetry": "Bu (⊥ b)", "relative_intensity": 8, "raman_active": false, "kinetic_energy": "Ga 64%, F 22%"}, {"frequency_cm-1": 52, "symmetry": "Bg", "relative_intensity": null, "raman_active": true, "kinetic_energy": "Ga 95%"}, {"frequency_cm-1": 93, "symmetry": "Au (∥ b)", "relative_intensity": 6, "raman_active": false, "kinetic_energy": "Ga 56%, F 26%, V 18%"}, {"frequency_cm-1": 97, "symmetry": "Bg", "relative_intensity": null, "raman_active": true, "kinetic_energy": "Ga 91%"}, {"frequency_cm-1": 98, "symmetry": "Ag", "relative_intensity": null, "raman_active": true, "kinetic_energy": "F 76%, Ga 24%"}, {"frequency_cm-1": 107, "symmetry": "Bu (⊥ b)", "relative_intensity": 23, "raman_active": false, "kinetic_energy": "Ga 58%, F 37%"}, {"frequency_cm-1": 129, "symmetry": "Ag", "relative_intensity": null, "raman_active": true, "kinetic_energy": "F 53%, Ga 47%"}, {"frequency_cm-1": 147, "symmetry": "Bg", "relative_intensity": null, "raman_active": true, "kinetic_energy": "F 89%"}, {"frequency_cm-1": 150, "symmetry": "Ag", "relative_intensity": null, "raman_active": true, "kinetic_energy": "F 74%, Ga 26%"}, {"frequency_cm-1": 167, "symmetry": "Bg", "relative_intensity": null, "raman_active": true, "kinetic_energy": "F 99%"}, {"frequency_cm-1": 169, "symmetry": "Bu (⊥ b)", "relative_intensity": 7, "raman_active": false, "kinetic_energy": "F 93%"}, {"frequency_cm-1": 170, "symmetry": "Au (∥ b)", "relative_intensity": 0, "raman_active": false, "kinetic_energy": "F 63%, V 36%"}, {"frequency_cm-1": 183, "symmetry": "Bu (⊥ b)", "relative_intensity": 6, "raman_active": false, "kinetic_energy": "F 89%"}, {"frequency_cm-1": 200, "symmetry": "Au (∥ b)", "relative_intensity": 0, "raman_active": false, "kinetic_energy": "F 88%"}, {"frequency_cm-1": 208, "symmetry": "Ag", "relative_intensity": null, "raman_active": true, "kinetic_energy": "F 97%"}, {"frequency_cm-1": 214, "symmetry": "Au (∥ b)", "relative_intensity": 3, "raman_active": false, "kinetic_energy": "F 79%, V 16%"}, {"frequency_cm-1": 228, "symmetry": "Au (∥ b)", "relative_intensity": 34, "raman_active": false, "kinetic_energy": "F 73%, V 25%"}, {"frequency_cm-1": 255, "symmetry": "Bu (⊥ b)", "relative_intensity": 14, "raman_active": false, "kinetic_energy": "F 65%, V 35%"}, {"frequency_cm-1": 257, "symmetry": "Bg", "relative_intensity": null, "raman_active": true, "kinetic_energy": "F 99%"}, {"frequency_cm-1": 274, "symmetry": "Ag", "relative_intensity": null, "raman_active": true, "kinetic_energy": "F 100%"}, {"frequency_cm-1": 275, "symmetry": "Bu (⊥ b)", "relative_intensity": 2, "raman_active": false, "kinetic_energy": "F 68%, V 29%"}, {"frequency_cm-1": 290, "symmetry": "Au (∥ b)", "relative_intensity": 0, "raman_active": false, "kinetic_energy": "F 85%"}, {"frequency_cm-1": 292, "symmetry": "Bg", "relative_intensity": null, "raman_active": true, "kinetic_energy": "F 100%"}, {"frequency_cm-1": 393, "symmetry": "Bg", "relative_intensity": null, "raman_active": true, "kinetic_energy": "F 100%", "motion": "stretches V–F"}, {"frequency_cm-1": 412, "symmetry": "Au (∥ b)", "relative_intensity": 0, "raman_active": false, "kinetic_energy": "V 74%, F 26%", "motion": "stretches V–F"}, {"frequency_cm-1": 421, "symmetry": "Bu (⊥ b)", "relative_intensity": 9, "raman_active": false, "kinetic_energy": "V 67%, F 33%", "motion": "stretches V–F"}, {"frequency_cm-1": 456, "symmetry": "Bu (⊥ b)", "relative_intensity": 100, "raman_active": false, "kinetic_energy": "V 56%, F 43%", "motion": "stretches V–F"}, {"frequency_cm-1": 461, "symmetry": "Ag", "relative_intensity": null, "raman_active": true, "kinetic_energy": "F 100%", "motion": "stretches V–F"}, {"frequency_cm-1": 466, "symmetry": "Au (∥ b)", "relative_intensity": 21, "raman_active": false, "kinetic_energy": "F 52%, V 48%", "motion": "stretches V–F"}, {"frequency_cm-1": 489, "symmetry": "Ag", "relative_intensity": null, "raman_active": true, "kinetic_energy": "F 100%", "motion": "stretches V–F"}, {"frequency_cm-1": 492, "symmetry": "Bu (⊥ b)", "relative_intensity": 59, "raman_active": false, "kinetic_energy": "F 73%, V 27%", "motion": "stretches V–F"}, {"frequency_cm-1": 497, "symmetry": "Au (∥ b)", "relative_intensity": 52, "raman_active": false, "kinetic_energy": "F 69%, V 31%", "motion": "stretches V–F"}, {"frequency_cm-1": 569, "symmetry": "Bg", "relative_intensity": null, "raman_active": true, "kinetic_energy": "F 100%", "motion": "stretches V–F"}]}, "structure": {"cell": {"a": 12.701, "b": 4.925, "c": 5.533, "beta": 106.62}, "sites": [["Ga", "4e", 0, 0.2427, 0.25], ["V", "4c", 0.25, 0.25, 0], ["F", "8f", 0.1053, 0.0995, 0.938], ["F", "8f", 0.206, 0.4458, 0.6677]], "relaxed_in": "r²SCAN+U (U = 1 eV on V)", "starting_structure": "a calculated one from the Alexandria database"}, "ground_state": {"method": "r²SCAN+U", "program": "dft", "energy_above_hull_meV_per_atom": 111, "magnetic_order": "ferromagnetic", "kind_of_order_is_decided_in_this_method": false}, "notes_on_the_results": {"notes": ["The Born charges, as means over directions and each element's atoms, are 1.88 for Ga, 3.82 for V and −1.42 for F. A line's dipole needn't follow from the mean Born charges, since their principal values run from 3.08 to 4.46 for V and from −2.71 to −0.58 for F.", "The remaining notes are on the crystal's structure and ground state.", "The magnetic order is undecided, since the lowest states are too close to rank with confidence.", "The gap depends on the order: in r²SCAN+U and on the same k-points, another state, with opposed spins and no net moment, has a gap that is 0.07 eV wider."]}, "run_times": {"this_property": ["r²SCAN+U finite-difference Γ-point phonons with their ground state (12 atoms, 100 k-points, spin-polarised): 7.2 min on 16 vCPUs (Intel Xeon).", "r²SCAN+U single point with Berry-phase polarisation, 19 runs (12 atoms, 6×6×6 k-mesh, spin-polarised): 15 to 89 s each on 16 vCPUs, summing to 16 min.", "HSE06 single point (12 atoms, 36 k-points, spin-polarised): 3.3 min on 16 vCPUs (Intel Xeon).", "HSE06 DFPT permittivity and Born charges with their ground state (12 atoms, 36 k-points, further k-points of its own for the field's response, spin-polarised): 8.6 min on 16 vCPUs (Intel Xeon).", "Together these used 9.4 vCPU-hours."]}}